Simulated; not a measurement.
{"formula": "Li2WO3(TeO3)", "space_group": "P2_1/c", "property": "the band gap in LAK, TASK, mTASK or HLE17, semilocal stand-ins for a hybrid", "method": {"name": "a meta-GGA made for gaps, starting from the crystal as relaxed in r²SCAN", "program": "VASP 6.6.1", "settings": {"functional": "mTASK"}, "run_in": "mTASK", "in_general": "Each meta-GGA is self-consistent on the ground state's structure and magnetic order, without spin–orbit coupling. Against measured gaps, our mean signed errors for s–p semiconductors and for insulators over 4.5 eV were: TASK +0.1 and −0.5 eV, mTASK +0.4 and +0.5, LAK −0.2 and −2.4, HLE17 −0.3 and −1.7, and r²SCAN −0.6 and −2.5. All were low for oxides with empty d shells, and TASK averaged −0.7 in oxides and fluorides. VASP gives the levels, and our own scripts find the band edges. Any check in GPAW calls Libxc through a wrapper of our own for LAK and HLE17, and makes some of its PAW files afresh."}, "structure": {"cell": {"a": 5.39, "b": 12.977, "c": 8.507, "beta": 124.83}, "sites": [["Li", "4e", 0.0423, 0.0674, 0.2391], ["Li", "4e", 0.262, 0.1449, 0.0192], ["W", "4e", 0.4756, 0.0926, 0.7567], ["Te", "4e", 0.1805, 0.7041, 0.932], ["O", "4e", 0.1582, 0.0564, 0.7629], ["O", "4e", 0.1928, 0.6924, 0.7092], ["O", "4e", 0.2214, 0.2486, 0.6917], ["O", "4e", 0.3058, 0.0211, 0.1622], ["O", "4e", 0.314, 0.0928, 0.5087], ["O", "4e", 0.3299, 0.6569, 0.4678]], "relaxed_in": "r²SCAN", "starting_structure": "a measured one from the Crystallography Open Database"}, "values": {"band_gap_in_mTASK_in_eV": 4.73, "excess_of_the_least_direct_gap_over_the_band_gap_in_mTASK_in_eV": 0}, "notes_on_the_results": {"notes": ["Band gap in mTASK, by VASP, on the structure that r²SCAN gave: 4.73 eV, direct, at Γ.", "Band gap in r²SCAN itself, by our DFT code in the ground state: 4.02 eV, indirect, from Γ to a point near k = (0.02, 0.06, −0.41). Here k is in the reciprocal axes of the conventional cell."]}, "run_times": {"this_calculation": ["VASP, mTASK ground state and band-edge search (40 atoms, 20 k-points): 30 min on 16 vCPUs (AMD EPYC)."]}}